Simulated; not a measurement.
{"material": "amorphous Zr₀.₉Si₀.₁O₁.₇₁N₀.₁₉ on monolayer WS₂", "family": "amorphous insulators on monolayer channels", "design": {"channel": "WS2", "host": "Zr", "guest": "Si", "share": 0.1, "nitrogen": 0.1}, "what": "one periodic stack of amorphous Zr₀.₉Si₀.₁O₁.₇₁N₀.₁₉ and monolayer WS₂, with two interfaces", "formula": "W12Zr35H8N8O70S24Si4", "method": "A stack is periodic, with one perfect trigonal prismatic sheet of 12 formula units between the two faces of a film of the insulator. The film was melted and quenched alone by the learned potential PET-MAD, with every mass set to 25 u, and four hydrogens on each face, which extra anions balance (two H₂O in an oxide). Restraints kept it within 21 Å, the anions apart, and each hydrogen on an anion near its face. That potential, with D3's dispersion, laid the sheet on the film and set the stack's height. Then r²SCAN+rVV10 relaxed its atoms for up to about eight steps at Γ, and r²SCAN at one other k-point lined up the sheet and the film's middle by the potentials at their atoms. The insulator's edges are medians over 6 cells of the glass alone, which PET-MAD quenched and r²SCAN relaxed. They are from PBE0 with 1/ε∞ of exact exchange, in one snapshot of PET-MAD's zero-point and 300 K vibrations. The sheet is cut from the 2H crystal, as r²SCAN+rVV10 relaxes that. Its edges are the free sheet's in HSE06, each moved as spin–orbit coupling moves r²SCAN's. The code is our DFT code, but for the crystal, the spin–orbit shifts and the glass's ε∞, which are VASP's.", "check_against_measurements": {"summary": "This method failed its check, against 20 barriers for holes by photoemission on MoS₂ and WS₂ of one or more layers. A change of insulator was 1.31 eV off (root mean square), where 0.5 was allowed and predicting no change gives 1.28. The values were 1.0 eV off, and the worst, one each of TiO₂ and ZnO, 2.5 eV. Three changes of channel on silica were 0.95 eV off, against 0.57. Six conduction edges by internal photoemission were from 0.4 eV too low to 1.4 eV too high. These figures are from before hydrogen was tethered to the anions in the melt. The channel's gap, which the barrier for electrons subtracts, is unchecked, as are the density, the permittivity and the bonds.", "properties": {}}, "caveats": ["The barriers rest on the dipoles of the film's faces, which the potential and the assumed amount of hydrogen set, and the standard errors leave that out. The potential feels no long-range field, and nothing keeps a film unpolarised. So a stack's barriers are for the film's middle, between faces whose own can differ by 2 eV. An insulator that is grown on a sheet may meet it quite differently, and its screening of the sheet's gap isn't included.", "A stack has a gap if r²SCAN gives it over 0.3 eV at its one k-point. The others are averaged in, and the mean is unsound if they are the majority.", "By our own rule, a cell is partly crystallised if its cations' strongest Bragg peak is over half a perfect crystal's. Glassy ones have 0.15 to 0.4 of it, and some lie between.", "The hybrid's gaps of these glasses can miss those of real films by about 2 eV either way. Silica's is 9.9 eV against a measured 8.9 (Afanas'ev and Stesmans, 2000).", "The quick quench leaves defects in some films, such as molecules of water, or silicon with under four anions."], "against_photoemission": "This very pair wasn't compared. In the check's ZrO₂ on monolayer WS₂, the barrier for holes is 0.57 eV below one group's measured value. Nitrogen moves the valence edge, and this design may miss by another amount.", "this_stack": {"electron_barrier_ev": 1.36, "hole_barrier_ev": 1.699, "r2scan_gap_at_one_k_point_ev": 2.376}, "mean_of_all_stacks": {"electron_barrier_ev": 1.427, "hole_barrier_ev": 1.63, "percent_with_a_gap": 100.0}, "partly_crystallised": false, "strongest_bragg_peak_of_the_cations": 0.292, "closest_pair_across_without_hydrogen": {"atoms": "S–O", "angstrom": 2.82}, "hydrogens_on_no_anion": 0, "oxygens_with_two_or_more_hydrogens": 0, "silicons_with_under_four_anions": 0, "quench_ps": 14.1, "structure_from_learned_potential": {"lattice_angstrom": [[10.97, 0.0, 0.0], [-5.485, 9.5, 0.0], [0.0, 0.0, 23.05]], "sites_fractional": [["W", 0.2029, 0.6831, 0.0651], ["S", 0.8675, 0.3501, 0.997], ["S", 0.8689, 0.3491, 0.1329], ["W", 0.3682, 0.0158, 0.0646], ["S", 0.0371, 0.6814, 0.997], ["S", 0.0367, 0.686, 0.1326], ["W", 0.2014, 0.1832, 0.063], ["S", 0.8678, 0.8473, 0.9957], ["S", 0.871, 0.852, 0.1317], ["W", 0.3681, 0.5158, 0.065], ["S", 0.0353, 0.1847, 0.9946], ["S", 0.035, 0.1824, 0.131], ["W", 0.5352, 0.8498, 0.0646], ["S", 0.2034, 0.5172, 0.9969], ["S", 0.2016, 0.5159, 0.1328], ["W", 0.5339, 0.3482, 0.0661], ["S", 0.2035, 0.0167, 0.9955], ["S", 0.2006, 0.0177, 0.1305], ["W", 0.7028, 0.6843, 0.0656], ["S", 0.3708, 0.3508, 0.9967], ["S", 0.3661, 0.3479, 0.1325], ["W", 0.8697, 0.0163, 0.0627], ["S", 0.5358, 0.6829, 0.9978], ["S", 0.5349, 0.6835, 0.1328], ["W", 0.7028, 0.1828, 0.065], ["S", 0.3689, 0.8496, 0.9969], ["S", 0.3694, 0.8507, 0.1325], ["W", 0.8701, 0.5165, 0.0658], ["S", 0.5368, 0.1841, 0.9979], ["S", 0.5345, 0.181, 0.1329], ["W", 0.0359, 0.8499, 0.0633], ["S", 0.7, 0.5151, 0.0004], ["S", 0.7022, 0.5165, 0.1335], ["W", 0.0353, 0.3498, 0.0641], ["S", 0.7003, 0.0156, 0.9961], ["S", 0.7047, 0.0159, 0.1309], ["O", 0.2137, 0.7248, 0.5408], ["O", 0.5289, 0.4212, 0.3213], ["O", 0.7716, 0.8068, 0.834], ["O", 0.6212, 0.7368, 0.2838], ["N", 0.4394, 0.294, 0.4285], ["Zr", 0.8892, 0.9963, 0.6783], ["Zr", 0.5927, 0.3886, 0.702], ["O", 0.8545, 0.6228, 0.8914], ["Zr", 0.6806, 0.1367, 0.7156], ["Zr", 0.3379, 0.6019, 0.8142], ["Zr", 0.5847, 0.8961, 0.3013], ["O", 0.4014, 0.0039, 0.4489], ["Zr", 0.5915, 0.0191, 0.4764], ["O", 0.5729, 0.5053, 0.7658], ["Zr", 0.2285, 0.222, 0.6146], ["O", 0.1721, 0.5331, 0.6622], ["O", 0.3664, 0.8114, 0.3002], ["Zr", 0.9868, 0.2894, 0.827], ["O", 0.2923, 0.9268, 0.7092], ["O", 0.757, 0.6063, 0.6818], ["O", 0.7758, 0.5081, 0.3948], ["O", 0.8933, 0.8911, 0.4906], ["O", 0.9559, 0.8596, 0.7229], ["O", 0.1386, 0.4939, 0.854], ["Zr", 0.6692, 0.6226, 0.5965], ["O", 0.9924, 0.5236, 0.482], ["Zr", 0.6552, 0.2292, 0.8437], ["O", 0.5236, 0.1767, 0.6674], ["N", 0.4774, 0.6201, 0.6123], ["Zr", 0.924, 0.507, 0.3279], ["O", 0.5855, 0.9963, 0.6477], ["Zr", 0.6129, 0.2856, 0.3683], ["O", 0.9907, 0.3805, 0.3689], ["Zr", 0.9884, 0.9263, 0.8137], ["O", 0.2314, 0.1048, 0.7812], ["N", 0.2205, 0.7205, 0.7956], ["O", 0.0142, 0.2729, 0.4722], ["O", 0.6027, 0.4142, 0.6121], ["O", 0.1408, 0.3398, 0.5952], ["Zr", 0.6807, 0.5885, 0.8355], ["O", 0.7757, 0.0174, 0.4499], ["O", 0.078, 0.5892, 0.2726], ["O", 0.6061, 0.3844, 0.8774], ["Zr", 0.3346, 0.8596, 0.379], ["N", 0.2055, 0.6766, 0.419], ["O", 0.8744, 0.3989, 0.8479], ["Zr", 0.6616, 0.9359, 0.82], ["O", 0.9184, 0.3673, 0.5793], ["O", 0.3553, 0.3049, 0.5421], ["N", 0.6462, 0.6059, 0.5058], ["O", 0.43, 0.0942, 0.8712], ["N", 0.7245, 0.9521, 0.7328], ["Si", 0.2722, 0.0383, 0.3003], ["O", 0.1751, 0.9281, 0.3543], ["O", 0.7483, 0.8326, 0.6297], ["O", 0.9134, 0.2783, 0.7472], ["O", 0.5363, 0.8994, 0.3898], ["O", 0.4817, 0.7796, 0.8507], ["O", 0.7018, 0.3762, 0.5108], ["O", 0.6961, 0.1931, 0.4134], ["O", 0.3596, 0.7858, 0.6333], ["Zr", 0.1413, 0.461, 0.4327], ["Zr", 0.2897, 0.5912, 0.5838], ["Zr", 0.6737, 0.6335, 0.3355], ["O", 0.879, 0.6353, 0.7843], ["N", 0.1122, 0.8586, 0.8479], ["O", 0.8873, 0.6925, 0.5664], ["O", 0.7525, 0.342, 0.3036], ["Zr", 0.3035, 0.9581, 0.8024], ["Zr", 0.6921, 0.2818, 0.5845], ["O", 0.4953, 0.1065, 0.551], ["Zr", 0.82, 0.5649, 0.4837], ["O", 0.3585, 0.2974, 0.6935], ["O", 0.7754, 0.1319, 0.8598], ["Zr", 0.0293, 0.894, 0.5466], ["O", 0.4784, 0.5467, 0.8677], ["O", 0.5487, 0.8302, 0.5047], ["Zr", 0.3662, 0.1454, 0.4955], ["O", 0.293, 0.5179, 0.5017], ["Zr", 0.2259, 0.7147, 0.7079], ["O", 0.856, 0.6482, 0.2936], ["Zr", 0.9376, 0.197, 0.5493], ["Si", 0.1263, 0.6855, 0.4811], ["Si", 0.2318, 0.2349, 0.7452], ["O", 0.1619, 0.0363, 0.4803], ["Zr", 0.0289, 0.6245, 0.8439], ["Zr", 0.3372, 0.3018, 0.3529], ["Zr", 0.6843, 0.7967, 0.458], ["O", 0.4103, 0.6881, 0.7333], ["O", 0.4286, 0.1195, 0.3322], ["O", 0.7789, 0.3489, 0.6688], ["Zr", 0.877, 0.1608, 0.3873], ["O", 0.2196, 0.3568, 0.781], ["O", 0.5822, 0.0213, 0.2391], ["O", 0.0152, 0.0608, 0.5877], ["O", 0.2628, 0.9516, 0.2428], ["O", 0.236, 0.0309, 0.5926], ["O", 0.2847, 0.4242, 0.3949], ["O", 0.6577, 0.3038, 0.7653], ["O", 0.2306, 0.1575, 0.2906], ["O", 0.9954, 0.1053, 0.8309], ["O", 0.0438, 0.116, 0.3836], ["O", 0.0402, 0.7714, 0.4699], ["O", 0.1015, 0.1577, 0.6971], ["O", 0.7327, 0.132, 0.5422], ["Si", 0.9037, 0.6885, 0.7164], ["Zr", 0.9751, 0.3699, 0.6632], ["Zr", 0.5518, 0.7981, 0.6674], ["O", 0.5512, 0.6254, 0.406], ["O", 0.0202, 0.6553, 0.6903], ["Zr", 0.4427, 0.4704, 0.4732], ["O", 0.7811, 0.0527, 0.3203], ["O", 0.8214, 0.8012, 0.3865], ["N", 0.5533, 0.0396, 0.7884], ["O", 0.8712, 0.1584, 0.6457], ["Zr", 0.394, 0.9938, 0.6289], ["Zr", 0.0234, 0.941, 0.4098], ["H", 0.6631, 0.1142, 0.2375], ["H", 0.3125, 0.8989, 0.2478], ["H", 0.1785, 0.6551, 0.2717], ["H", 0.9035, 0.7014, 0.2595], ["H", 0.817, 0.5516, 0.9213], ["H", 0.5082, 0.3492, 0.8863], ["H", 0.4879, 0.5964, 0.9038], ["H", 0.381, 0.1038, 0.9042]]}, "structure_after_r2scan": {"lattice_angstrom": [[10.97, 0.0, 0.0], [-5.485, 9.5, 0.0], [0.0, 0.0, 23.05]], "sites_fractional": [["W", 0.2368, 0.7055, 0.0676], ["S", 0.9025, 0.3724, 0.0001], ["S", 0.9039, 0.3717, 0.1366], ["W", 0.403, 0.0382, 0.0678], ["S", 0.0694, 0.703, 0.9992], ["S", 0.0707, 0.7072, 0.1357], ["W", 0.2362, 0.2064, 0.0667], ["S", 0.9018, 0.8704, 0.999], ["S", 0.9058, 0.8739, 0.1358], ["W", 0.4034, 0.5389, 0.0682], ["S", 0.0695, 0.2067, 0.9985], ["S", 0.0698, 0.2053, 0.1352], ["W", 0.5696, 0.8726, 0.068], ["S", 0.2377, 0.5391, 0.9997], ["S", 0.2364, 0.5389, 0.136], ["W", 0.5681, 0.3703, 0.0698], ["S", 0.2374, 0.0395, 0.9987], ["S", 0.2355, 0.0406, 0.1341], ["W", 0.7368, 0.7065, 0.069], ["S", 0.4051, 0.3729, 1.0], ["S", 0.4004, 0.3709, 0.1366], ["W", 0.904, 0.0388, 0.0667], ["S", 0.5707, 0.706, 0.0004], ["S", 0.5693, 0.7063, 0.1365], ["W", 0.7371, 0.205, 0.0685], ["S", 0.4033, 0.8722, 0.9993], ["S", 0.4022, 0.8715, 0.1358], ["W", 0.9034, 0.5386, 0.0689], ["S", 0.5711, 0.2061, 0.0007], ["S", 0.569, 0.2031, 0.1369], ["W", 0.07, 0.872, 0.0666], ["S", 0.7327, 0.5365, 0.0036], ["S", 0.7364, 0.539, 0.1375], ["W", 0.0699, 0.3724, 0.0676], ["S", 0.7359, 0.0386, 0.9996], ["S", 0.7392, 0.0383, 0.1354], ["O", 0.1991, 0.7214, 0.5412], ["O", 0.5068, 0.4043, 0.3221], ["O", 0.7673, 0.8031, 0.832], ["O", 0.6067, 0.7246, 0.2842], ["N", 0.4207, 0.2821, 0.4277], ["Zr", 0.881, 0.9922, 0.6765], ["Zr", 0.5863, 0.3848, 0.7006], ["O", 0.8565, 0.6217, 0.8915], ["Zr", 0.6736, 0.1334, 0.7135], ["Zr", 0.3323, 0.6001, 0.814], ["Zr", 0.5753, 0.8868, 0.3005], ["O", 0.395, 0.0018, 0.4476], ["Zr", 0.5843, 0.0157, 0.4762], ["O", 0.5683, 0.5016, 0.7652], ["Zr", 0.2209, 0.2188, 0.6142], ["O", 0.1649, 0.5291, 0.662], ["O", 0.3564, 0.8008, 0.3004], ["Zr", 0.9813, 0.2863, 0.8254], ["O", 0.2846, 0.9231, 0.7084], ["O", 0.7496, 0.6022, 0.6798], ["O", 0.7581, 0.4927, 0.3921], ["O", 0.88, 0.883, 0.4895], ["O", 0.9481, 0.8547, 0.7211], ["O", 0.132, 0.4914, 0.8538], ["Zr", 0.6592, 0.6175, 0.5946], ["O", 0.9824, 0.5178, 0.4808], ["Zr", 0.6482, 0.2255, 0.8424], ["O", 0.5161, 0.1724, 0.6658], ["N", 0.4672, 0.6146, 0.6113], ["Zr", 0.8992, 0.4877, 0.3236], ["O", 0.5775, 0.9917, 0.6463], ["Zr", 0.5899, 0.269, 0.3678], ["O", 0.9756, 0.3738, 0.3679], ["Zr", 0.9841, 0.9259, 0.8118], ["O", 0.2233, 0.1006, 0.7805], ["N", 0.2163, 0.7179, 0.7946], ["O", 0.0019, 0.2667, 0.4709], ["O", 0.5933, 0.4098, 0.6104], ["O", 0.1332, 0.3365, 0.5943], ["Zr", 0.6774, 0.5862, 0.8341], ["O", 0.766, 0.0104, 0.4485], ["O", 0.0575, 0.5673, 0.2697], ["O", 0.6063, 0.3845, 0.8788], ["Zr", 0.3274, 0.8544, 0.3786], ["N", 0.2, 0.6741, 0.4203], ["O", 0.8676, 0.3965, 0.8459], ["Zr", 0.6558, 0.9335, 0.8192], ["O", 0.9094, 0.3645, 0.5786], ["O", 0.345, 0.2993, 0.5408], ["N", 0.6347, 0.5983, 0.5036], ["O", 0.4263, 0.0912, 0.8708], ["N", 0.719, 0.9492, 0.7316], ["Si", 0.2552, 0.0224, 0.299], ["O", 0.1583, 0.917, 0.3539], ["O", 0.739, 0.8271, 0.6287], ["O", 0.9063, 0.2763, 0.7461], ["O", 0.5274, 0.8901, 0.3896], ["O", 0.4767, 0.7776, 0.8514], ["O", 0.6925, 0.3708, 0.5087], ["O", 0.6845, 0.1851, 0.412], ["O", 0.3524, 0.7809, 0.6322], ["Zr", 0.128, 0.4576, 0.4318], ["Zr", 0.2797, 0.5864, 0.5828], ["Zr", 0.6556, 0.6167, 0.335], ["O", 0.8707, 0.6281, 0.7823], ["N", 0.1058, 0.8548, 0.8454], ["O", 0.8757, 0.6853, 0.5639], ["O", 0.7267, 0.3218, 0.3015], ["Zr", 0.297, 0.9542, 0.8018], ["Zr", 0.6841, 0.2789, 0.5828], ["O", 0.4881, 0.1007, 0.55], ["Zr", 0.8077, 0.5592, 0.4803], ["O", 0.3506, 0.2937, 0.6929], ["O", 0.7681, 0.1295, 0.8596], ["Zr", 0.0174, 0.8876, 0.5452], ["O", 0.4761, 0.5473, 0.8669], ["O", 0.5394, 0.8256, 0.5041], ["Zr", 0.3525, 0.1351, 0.4965], ["O", 0.2795, 0.5108, 0.5006], ["Zr", 0.2197, 0.7119, 0.707], ["O", 0.8361, 0.6326, 0.2909], ["Zr", 0.9312, 0.195, 0.5491], ["Si", 0.1149, 0.681, 0.4805], ["Si", 0.224, 0.2307, 0.7444], ["O", 0.1495, 0.0249, 0.479], ["Zr", 0.0213, 0.6179, 0.8416], ["Zr", 0.3108, 0.2849, 0.3534], ["Zr", 0.6706, 0.7894, 0.456], ["O", 0.4045, 0.6843, 0.733], ["O", 0.412, 0.0973, 0.3311], ["O", 0.7689, 0.3474, 0.668], ["Zr", 0.8675, 0.1551, 0.387], ["O", 0.2111, 0.3519, 0.7806], ["O", 0.5795, 0.0162, 0.2385], ["O", 0.007, 0.0575, 0.5864], ["O", 0.2411, 0.9275, 0.2434], ["O", 0.23, 0.0291, 0.5901], ["O", 0.2705, 0.4178, 0.3935], ["O", 0.6485, 0.2989, 0.7642], ["O", 0.2186, 0.1443, 0.2878], ["O", 0.9874, 0.1022, 0.8313], ["O", 0.0394, 0.1118, 0.3823], ["O", 0.0246, 0.7619, 0.4674], ["O", 0.0937, 0.152, 0.6964], ["O", 0.7262, 0.1285, 0.5414], ["Si", 0.896, 0.6838, 0.7148], ["Zr", 0.9656, 0.3702, 0.6626], ["Zr", 0.5445, 0.7943, 0.6669], ["O", 0.5364, 0.6163, 0.4052], ["O", 0.0133, 0.6506, 0.6891], ["Zr", 0.4278, 0.4619, 0.4719], ["O", 0.772, 0.0413, 0.3213], ["O", 0.8083, 0.7862, 0.3856], ["N", 0.5487, 0.0356, 0.7868], ["O", 0.8635, 0.1566, 0.6455], ["Zr", 0.3864, 0.989, 0.6279], ["Zr", 0.0086, 0.9306, 0.4087], ["H", 0.6512, 0.1138, 0.2428], ["H", 0.2889, 0.8732, 0.2515], ["H", 0.1574, 0.6344, 0.2691], ["H", 0.8877, 0.6943, 0.2592], ["H", 0.8126, 0.5371, 0.9148], ["H", 0.5098, 0.3518, 0.8897], ["H", 0.4912, 0.6065, 0.9006], ["H", 0.3782, 0.1043, 0.9033]]}, "definitions": "The barrier for holes is the channel's valence edge less the insulator's, and that for electrons is the insulator's conduction edge less the channel's. By our own rule, the glass's valence edge passes over one filled level for every 20 anions, which in oxides usually puts it 0.2 to 0.7 eV under the highest, and with nitrogen can put it further. Its conduction edge passes over up to as many empty levels that are spread over fewer than ten atoms.", "run_times": ["r²SCAN and HSE06 on the channel in our DFT code, 2 runs (3 to 12 atoms): 22 to 28 s each on 16 vCPUs (AMD EPYC, Intel Xeon).", "melt, quench and vibrations of the glass with PET-MAD, 6 runs (102 atoms): 2,022 to 2,582 s each on 4 vCPUs (AMD EPYC).", "r²SCAN relaxation of the glass in our DFT code, 6 runs (102 atoms): 144 to 319 s each on 16 vCPUs (AMD EPYC, Intel Xeon).", "levels of the glass in our DFT code, once with HSE06 and twice with dielectric-dependent PBE0, 6 runs (102 atoms): 202 to 369 s each on 16 vCPUs (AMD EPYC).", "melt and quench of the film with PET-MAD, 16 runs (125 atoms): 2,022 to 3,255 s each on 4 vCPUs (AMD EPYC).", "relaxation of the sheet on the film with PET-MAD and D3, 16 runs (161 atoms): 455 to 691 s each on 4 vCPUs (AMD EPYC).", "r²SCAN+rVV10 relaxation of the stack in our DFT code, 16 runs (161 atoms): 67 to 342 s each on 16 vCPUs (AMD EPYC, Intel Xeon)."]}